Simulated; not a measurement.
{"formula": "Y2ScCSb", "space_group": "P4/mmm", "property": "optical response and colour of a metal", "method": {"name": "r²SCAN", "program": "dft", "known_error": "In our tests on 21 metals, its reflectance near 633 nm missed the measured one by 4 percentage points in the median, but by 19 to 28 in copper, TiN and AuAl₂, and in an earlier test by 38 in VN."}, "notes": ["The spectrum is that of independent particles, without local fields or spin–orbit coupling. The free electrons' damping isn't calculated, but taken as 0.1 eV. The transitions between bands are smeared by 0.1 eV, and their lifetimes, which would smooth peaks and dips, are left out.", "A reflectance is a flat surface's at normal incidence, and the colour is that of its mirror reflection in daylight. They and ε are means over polarisations. The film is free-standing and has that mean ε, and the sunlight is AM1.5G. The sphere is far smaller than the wavelength, and a value for a range is a mean over photon energy. The dip is the lowest clear local minimum from 390 to 750 nm, and its place is only rough.", "The lowest plasmon is taken as the first energy at which ε₁ rises through zero with an ε₂ under 2, or under 5 if that zero is sharp. The strongest peak of energy loss can lie far higher. Over 8 eV ε₁ often grazes zero, so the plasmon can be many eV wide, and another zero could have counted. Its energy hasn't been tested against measurement."], "values": {"unscreened_plasma_energy_of_free_electrons_eV": 4.27, "polarisation_of_plasmon_and_onset": "none, as they are those of the mean ε", "lowest_plasmon_eV": 15.26, "interband_onset_eV": null, "reflectance_percent": {"450 nm": 31, "550 nm": 33, "633 nm": 40, "650 nm": 43}, "permittivity_at_633_nm": {"ε1": -0.24, "ε2": 8.4}, "dip_in_reflectance": {"wavelength_nm": 490, "reflectance_percent": 30}, "interband_ε2": {"0.5 eV": 15, "0.75 eV": 14, "1 eV": 23, "1.25 eV": 14, "1.5 eV": 15, "2 eV": 7.8, "3 eV": 8.5, "5 eV": 9.2}, "plasmonic_quality_−ε1/ε2_at_633_nm": 0.03, "colour_CIELAB": {"L*": 64, "a*": 5, "b*": 3, "C*": 6}, "sunlight_absorbed_by_an_opaque_piece_percent": 53, "daylight_through_a_10_nm_film_percent": 49, "width_of_hyperbolic_range_eV": 0.0, "absorption_of_a_small_sphere_in_water_um2_per_um3": {"400 to 700 nm": 18, "700 to 1350 nm": 9.1}, "mean_interband_ε2_from_800_to_2500_nm": 16}, "structure": {"cell": {"a": 4.877, "c": 4.54}, "sites": [["Y", "2e", 0, 0.5, 0.5], ["Sc", "1a", 0, 0, 0], ["C", "1b", 0, 0, 0.5], ["Sb", "1c", 0.5, 0.5, 0]], "relaxed_in": "r²SCAN", "starting_structure": "a calculated one from the Alexandria database"}, "ground_state": {"method": "r²SCAN", "program": "dft", "energy_above_hull_meV_per_atom": 91, "magnetic_order": "none"}, "notes_on_the_results": {"notes": ["The mean ε₁ first rises through zero at 1.98 eV, but with an ε₂ of 8.3 that is too damped to count as a plasmon. The lowest zero that is sharp, or has little loss, is the plasmon at 15.26 eV.", "Up to 8 eV, the mean ε₂ of the transitions between bands has local peaks of 24 at 1.0 eV, 13 at 4.3 eV and 4.4 at 7.6 eV. It is already over 1 at 0.3 eV, the lowest energy that is looked at, so no onset is given. A clear window, in which it stays under 1 just above the plasmon, is looked for only where the plasmon lies under 5 eV.", "At 633 nm, depending on the polarisation, it reflects 43% across c and 33% along c, a contrast of 9 points by the unrounded values.", "Between 0.5 and 5 eV, a small sphere of it in water absorbs with its most prominent peak at 1.96 eV, where its cross-section for each volume is 22 μm² per μm³ and ε is −0.04 + 5.8i for the polarisation that absorbs most. By 5 eV that cross-section has risen further, to 57. The sphere's plasmon needs ε₁ near −3.5 and a small ε₂.", "From 1.34 eV to 1.51 eV, ε₁ is negative for one polarisation and positive for another, and that is the widest of several such stretches. But to count as hyperbolic it has to be larger in size than ε₂ in both, and no such range is 0.05 eV wide. Within that stretch it comes nearest at 1.40 eV, where ε is 0.80 + 16i across c and −2.4 + 13i along c."]}, "run_times": {"this_property": ["r²SCAN single point with independent-particle optics (5 atoms, 588 k-points, 294-point k-mesh for the optics, 77 bands, k·p interpolation between the k-points): 46 s on 4 vCPUs (AMD EPYC)."]}}